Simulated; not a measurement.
{"formula": "RbLi2Be2F7", "space_group": "P2_1/c", "property": "Bader charges", "method": {"name": "r²SCAN, with Bader's analysis of the density", "program": "our DFT code", "known_error": "In our tests on over 100 crystals, our DFT code's and VASP's mean charges of an element differed by 0.01 e in the median, and by about 0.3 e at most, in perchlorates, where our DFT code's match a calculation with all the electrons."}, "notes": ["A Bader charge is not an oxidation state: in a salt it's usually smaller, and in an alloy it also counts how the atoms share the space.", "Our own script averages the atoms' charges, and gives any maximum of the density on a bond between two like atoms of a non-metal or metalloid to those atoms.", "The remaining notes are on the crystal's structure and ground state.", "The gap of a halide in r²SCAN is typically 25 to 35% too narrow, by our tests."], "values": {"mean_charges_e": {"Rb": 0.93, "Li": 0.91, "Be": 1.78, "F": -0.9}, "mean_basin_volumes_Å3": {"Rb": 26.3, "Li": 2.9, "Be": 1.3, "F": 16.3}}, "structure": {"cell": {"a": 12.227, "b": 4.906, "c": 9.965, "beta": 90.7}, "sites": [["Rb", "4e", 0.2495, 0.2351, 0.1423], ["Li", "4e", -0.0002, 0.196, 0.3447], ["Li", "4e", 0.498, 0.2114, 0.3537], ["Be", "4e", 0.1291, 0.6946, 0.4083], ["Be", "4e", 0.3638, 0.7361, 0.3945], ["F", "4e", 0.0351, 0.6696, 0.8262], ["F", "4e", 0.1242, 0.727, 0.0567], ["F", "4e", 0.1236, 0.1156, 0.8905], ["F", "4e", 0.2412, 0.6998, 0.8489], ["F", "4e", 0.3799, 0.0728, 0.8902], ["F", "4e", 0.3847, 0.6511, 0.0353], ["F", "4e", 0.4383, 0.6159, 0.7926]], "relaxed_in": "r²SCAN", "starting_structure": "a calculated one from the Materials Project"}, "ground_state": {"method": "r²SCAN", "program": "our DFT code", "energy_above_hull_meV_per_atom": 0, "magnetic_order": "none"}, "run_times": {"this_property": ["Our DFT code, r²SCAN single point with Bader charges (48 atoms, 72 k-points): 29 s on 16 vCPUs (AMD EPYC)."]}}